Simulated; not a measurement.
{"material": "amorphous SiO₂/largely crystalline HfO₂ with an oxide layer of 75% Nb and 25% Th", "family": "dipole layers between amorphous silica and largely crystalline hafnia", "design": {"dopant": "Nb", "codopant": "Th", "share": 25}, "added_cations_1e14_per_cm2": {"Nb": 5.44, "Th": 1.81}, "method": "Learned potentials made this structure. NEP89 quenched the two films, and PET-MAD relaxed them, and then, with every mass set to 25 u, melted the middle of the stack at 5000 K, held it at 3200 K for 4.5 ps, cooled it to 1400 K in 9 ps and then to 100 K, and relaxed it. r²SCAN at 500 eV (PAW, Γ point, dipole correction) then relaxed it for up to 12 steps, towards 0.12 eV/Å. Atoms tagged 0 stayed where the potentials put them, and those tagged 2 moved as one body. The undoped stacks' and crystalline oxides' values were calculated beforehand in the DFT code, with the same PAW files. A threshold shift is the vacuum step of a blank, which is the same stack with a layer of HfO₂, less this stack's.", "check_against_measurements": "This method missed its check: for six elements, differences between mean shifts were 0.32 V off, where 0.25 was allowed and predicting no change gives 0.44. That supports a large change's direction, and not its size. The other quantities are unchecked. No measured shift was compared for Nb. No measured shift was compared for Th.", "limits": "There is no silicon channel, gate metal or fixed charge, and the layer was put at the interface by hand. The potentials have no explicit long-range electrostatics. PET-MAD's energies favour large dipoles more than r²SCAN's do, so it probably exaggerates differences between layers. The slab's free faces can set its gap. The melt's height is fixed by an assumed volume for each oxide, which the added thickness mostly repeats.", "note": "This is one small glass. Its step scatters from glass to glass by 0.6 to 1.2 V, depending on the layer, so only the mean of many is a prediction. A state's shares are as the DFT code divides it among the atoms, and another division would give other shares.", "zero_of_the_shifts": "The blank only adds HfO₂ to HfO₂, which should shift nothing, yet its vacuum step lies 0.26 ± 0.05 V from that of the stack with no layer, for an unknown cause. So the zero of these shifts is unsure by about that much, and those from the blank were mostly more negative than the measured ones. This layer's mean shift is negative from the blank and positive from the stack with no layer, so the calculation doesn't show which way it moves a threshold.", "threshold_shift_of_all_cells_V": {"mean": -0.131, "standard_error": 0.058, "cells": 126, "mean_from_the_stack_with_no_layer": 0.15}, "r2SCAN": {"vacuum_step_hafnia_less_silica_eV": -1.573, "slab_gap_eV": 3.364, "highest_filled_state_shares": {"Si": 0.0, "O": 0.94, "Hf": 0.04, "Nb": 0.02, "Th": 0.01}, "lowest_empty_state_shares": {"Si": 0.0, "O": 0.3, "Hf": 0.03, "Nb": 0.66, "Th": 0.01}, "threshold_shift_V": 0.177, "largest_force_left_eV_per_angstrom": 0.08, "dopants": {"Nb": {"effective_coordination_number": 5.29, "oxygen_bond_angstrom": 1.967, "share_of_its_oxygens_on_Si": 0.15, "share_of_its_oxygens_on_Hf": 0.63}, "Th": {"effective_coordination_number": 6.71, "oxygen_bond_angstrom": 2.395, "share_of_its_oxygens_on_Si": 0.23, "share_of_its_oxygens_on_Hf": 0.54}}, "Si_O_Si_bridges": 45, "oxygens_on_one_Si": 6, "O_O_bonds": 0}, "structure_from_the_learned_potentials": {"cell_angstrom": [10.5, 10.5, 30.0], "elements": "Si O O Si O O O O O O O O O O Si O O O O Si O Si O Si O O O Si O O Si O Si Si O O O O O Si O O Si Si Si Si Si O O O O O O Si Si O O O Si Si Si Si O O O O O O Si Si O O O O Hf O O Hf Hf O O Hf O O O O O Hf Hf O O Hf Hf O O Hf O O O O O Hf O O O Hf Hf Hf O O Hf O O O Hf O O O O O O O O Hf O Hf Hf Hf Hf O O O O O O O O Hf Hf Hf Hf O O O Nb O O O O O Nb Th O O O O O O Nb O O Nb O O O Nb O O Th O Nb", "tags": "100111110011010010000000101011011001100100010100000110010011110011111001221221222221111112221121211121212221121212221122112211212111221212221111111111111111111111111111111", "positions_angstrom": [[5.592, 5.163, 10.119], [6.033, 1.217, 6.524], [3.886, 8.082, 8.84], [4.854, 2.909, 11.914], [1.127, 1.194, 12.106], [0.811, 6.396, 12.056], [10.015, 0.071, 10.375], [7.033, 4.561, 10.567], [4.447, 2.524, 8.25], [1.002, 2.716, 5.487], [3.34, 2.505, 12.559], [7.934, 2.185, 11.66], [8.086, 0.843, 8.21], [1.417, 7.861, 9.926], [3.244, 1.565, 8.78], [6.092, 9.52, 8.056], [10.348, 3.797, 17.72], [9.304, 9.105, 8.259], [6.905, 5.936, 6.252], [1.547, 9.244, 6.091], [5.449, 5.414, 8.503], [9.769, 4.477, 8.72], [0.288, 3.91, 7.62], [2.596, 6.413, 6.214], [6.592, 0.146, 12.983], [10.462, 9.365, 5.812], [7.544, 10.335, 10.479], [6.982, 0.121, 7.226], [7.35, 4.228, 16.267], [4.57, 4.089, 10.816], [2.14, 1.703, 6.102], [9.307, 4.485, 11.902], [4.725, 7.879, 11.569], [4.805, 9.402, 9.027], [7.857, 9.764, 6.158], [9.03, 3.3, 9.55], [3.122, 7.75, 11.856], [8.753, 5.523, 8.03], [1.642, 5.239, 5.616], [2.026, 2.397, 11.593], [5.622, 3.816, 6.351], [9.032, 7.354, 6.195], [8.516, 5.862, 6.466], [6.91, 0.888, 11.575], [4.952, 2.414, 6.7], [0.073, 10.483, 11.93], [9.152, 8.893, 6.623], [4.192, 6.049, 6.194], [2.104, 0.169, 5.55], [2.278, 7.878, 5.509], [9.487, 4.816, 5.604], [2.658, 2.007, 10.178], [0.798, 9.051, 12.144], [5.515, 5.344, 6.867], [2.284, 7.912, 8.591], [5.506, 1.626, 11.125], [2.138, 6.531, 7.769], [2.01, 1.713, 7.738], [8.769, 10.316, 9.339], [1.54, 7.756, 11.531], [0.265, 5.025, 11.393], [8.277, 3.61, 10.973], [3.814, 0.082, 8.618], [1.738, 9.137, 7.694], [0.148, 5.299, 9.807], [9.601, 0.231, 13.22], [5.34, 6.589, 10.816], [4.172, 5.557, 14.423], [6.374, 0.178, 14.611], [0.465, 4.179, 6.029], [3.65, 2.209, 5.752], [5.086, 9.207, 10.649], [7.369, 10.191, 24.446], [2.121, 3.18, 24.464], [5.157, 8.495, 19.815], [2.121, 10.185, 24.452], [4.564, 6.677, 24.513], [1.839, 8.396, 20.113], [5.993, 3.18, 22.972], [9.808, 3.184, 24.51], [7.368, 3.188, 24.44], [0.748, 10.186, 22.98], [9.81, 6.687, 24.504], [2.133, 3.997, 16.16], [8.718, 10.332, 20.566], [8.726, 3.99, 19.586], [6.847, 6.216, 18.398], [3.091, 5.226, 20.621], [7.053, 5.052, 20.196], [2.12, 6.687, 24.462], [4.564, 3.175, 24.508], [0.75, 3.187, 22.989], [10.468, 5.04, 19.614], [6.312, 3.082, 20.874], [10.133, 4.935, 22.694], [1.91, 1.686, 20.354], [2.157, 8.433, 22.5], [1.119, 10.256, 20.817], [6.007, 10.046, 20.894], [8.216, 1.458, 18.631], [7.405, 8.435, 22.495], [9.742, 10.49, 18.779], [10.132, 8.436, 22.688], [10.152, 8.518, 19.365], [2.16, 4.938, 22.507], [8.663, 8.436, 24.077], [3.413, 1.428, 24.085], [7.116, 1.186, 20.346], [7.291, 8.663, 19.036], [7.407, 4.943, 22.491], [1.321, 2.416, 17.151], [4.564, 10.178, 24.51], [8.9, 6.281, 20.434], [9.81, 10.186, 24.503], [8.66, 1.435, 24.074], [7.404, 1.436, 22.488], [3.624, 7.191, 20.405], [6.328, 6.951, 20.872], [10.132, 1.438, 22.69], [4.877, 1.428, 22.689], [1.13, 6.485, 20.82], [8.762, 7.373, 16.85], [4.882, 4.932, 22.698], [3.412, 8.427, 24.086], [1.186, 7.003, 15.857], [2.212, 5.8, 17.146], [8.66, 4.935, 24.077], [8.398, 8.197, 20.6], [5.994, 10.181, 22.978], [0.835, 3.326, 20.858], [4.665, 3.479, 17.126], [6.6, 3.718, 18.534], [2.157, 1.44, 22.5], [4.88, 8.429, 22.695], [5.216, 8.732, 17.794], [7.37, 6.686, 24.456], [8.553, 9.891, 17.091], [0.751, 6.686, 22.986], [5.999, 6.682, 22.983], [3.416, 4.928, 24.09], [8.457, 3.208, 17.673], [3.429, 9.639, 19.56], [0.488, 1.532, 18.897], [6.548, 9.217, 15.358], [7.234, 8.375, 17.066], [2.51, 1.325, 15.913], [2.926, 1.915, 18.506], [5.011, 0.855, 15.129], [4.87, 4.909, 19.645], [5.513, 1.289, 19.065], [9.424, 0.207, 15.164], [4.0, 2.925, 14.975], [0.214, 6.256, 18.065], [4.178, 6.066, 16.994], [3.601, 8.43, 15.43], [0.86, 9.831, 17.473], [2.133, 7.828, 18.114], [1.314, 3.822, 11.665], [4.696, 2.932, 19.068], [5.549, 3.235, 13.311], [6.358, 6.79, 15.926], [4.831, 7.186, 14.792], [7.686, 0.995, 15.134], [3.521, 3.054, 20.654], [5.343, 7.908, 13.07], [5.942, 5.156, 17.174], [10.155, 1.621, 16.161], [2.122, 4.8, 18.959], [3.282, 9.861, 17.126], [10.165, 9.049, 15.315], [0.163, 7.964, 17.037]]}, "structure_after_r2SCAN": {"cell_angstrom": [10.5, 10.5, 30.0], "elements": "Si O O Si O O O O O O O O O O Si O O O O Si O Si O Si O O O Si O O Si O Si Si O O O O O Si O O Si Si Si Si Si O O O O O O Si Si O O O Si Si Si Si O O O O O O Si Si O O O O Hf O O Hf Hf O O Hf O O O O O Hf Hf O O Hf Hf O O Hf O O O O O Hf O O O Hf Hf Hf O O Hf O O O Hf O O O O O O O O Hf O Hf Hf Hf Hf O O O O O O O O Hf Hf Hf Hf O O O Nb O O O O O Nb Th O O O O O O Nb O O Nb O O O Nb O O Th O Nb", "tags": "100111110011010010000000101011011001100100010100000110010011110011111001221221222221111112221121211121212221121212221122112211212111221212221111111111111111111111111111111", "positions_angstrom": [[5.62, 5.183, 10.096], [6.033, 1.217, 6.524], [3.886, 8.082, 8.84], [4.944, 2.868, 11.701], [1.22, 1.171, 12.138], [0.888, 6.386, 12.061], [10.102, 0.137, 10.303], [7.065, 4.62, 10.578], [4.447, 2.524, 8.25], [1.002, 2.716, 5.487], [3.484, 2.495, 12.464], [7.991, 2.212, 11.6], [8.086, 0.843, 8.21], [1.454, 7.837, 9.94], [3.244, 1.565, 8.78], [6.092, 9.52, 8.056], [10.814, 4.104, 17.317], [9.304, 9.105, 8.259], [6.905, 5.936, 6.252], [1.547, 9.244, 6.091], [5.449, 5.414, 8.503], [9.769, 4.477, 8.72], [0.288, 3.91, 7.62], [2.596, 6.413, 6.214], [6.668, 0.312, 12.963], [10.462, 9.365, 5.812], [7.641, 10.3, 10.488], [6.982, 0.121, 7.226], [7.793, 4.449, 15.859], [4.584, 4.062, 10.667], [2.14, 1.703, 6.102], [9.356, 4.496, 11.898], [4.776, 7.916, 11.522], [4.805, 9.402, 9.027], [7.857, 9.764, 6.158], [9.019, 3.312, 9.534], [3.186, 7.8, 11.883], [8.753, 5.523, 8.03], [1.642, 5.239, 5.616], [2.088, 2.389, 11.607], [5.622, 3.816, 6.351], [9.032, 7.354, 6.195], [8.516, 5.862, 6.466], [7.001, 0.914, 11.505], [4.952, 2.414, 6.7], [0.125, 10.499, 11.868], [9.152, 8.893, 6.623], [4.192, 6.049, 6.194], [2.104, 0.169, 5.55], [2.278, 7.878, 5.509], [9.487, 4.816, 5.604], [2.649, 2.008, 10.167], [0.822, 9.058, 12.095], [5.515, 5.344, 6.867], [2.284, 7.912, 8.591], [5.592, 1.578, 10.939], [2.138, 6.531, 7.769], [2.01, 1.713, 7.738], [8.822, 10.331, 9.318], [1.6, 7.761, 11.543], [0.322, 5.02, 11.397], [8.305, 3.655, 10.967], [3.814, 0.082, 8.618], [1.738, 9.137, 7.694], [0.179, 5.271, 9.809], [9.572, 0.274, 13.071], [5.318, 6.592, 10.784], [4.493, 5.648, 14.157], [6.735, 0.412, 14.583], [0.465, 4.179, 6.029], [3.65, 2.209, 5.752], [5.121, 9.243, 10.621], [7.91, 10.472, 24.049], [2.662, 3.461, 24.066], [5.672, 8.754, 19.464], [2.662, 10.466, 24.054], [5.106, 6.958, 24.115], [2.359, 8.66, 19.713], [6.534, 3.461, 22.575], [10.35, 3.465, 24.112], [7.91, 3.468, 24.042], [1.289, 10.466, 22.583], [10.351, 6.968, 24.106], [2.591, 4.255, 15.857], [9.234, 10.576, 20.238], [9.243, 4.237, 19.183], [7.411, 6.5, 17.984], [3.611, 5.491, 20.218], [7.604, 5.314, 19.803], [2.662, 6.968, 24.065], [5.106, 3.456, 24.11], [1.292, 3.467, 22.592], [10.97, 5.298, 19.232], [6.82, 3.347, 20.471], [10.675, 5.216, 22.297], [2.459, 1.965, 19.971], [2.698, 8.714, 22.103], [1.607, 10.544, 20.399], [6.536, 10.326, 20.509], [8.774, 1.707, 18.288], [7.946, 8.715, 22.098], [10.323, 10.771, 18.502], [10.673, 8.717, 22.291], [10.679, 8.761, 19.014], [2.701, 5.218, 22.11], [9.204, 8.716, 23.68], [3.954, 1.708, 23.688], [7.659, 1.446, 19.958], [7.825, 8.908, 18.686], [7.948, 5.224, 22.094], [1.736, 2.681, 16.824], [5.105, 10.458, 24.113], [9.426, 6.533, 20.058], [10.351, 10.466, 24.106], [9.201, 1.716, 23.677], [7.945, 1.717, 22.091], [4.142, 7.449, 20.015], [6.857, 7.208, 20.488], [10.674, 1.719, 22.293], [5.418, 1.709, 22.291], [1.659, 6.754, 20.432], [9.311, 7.592, 16.406], [5.424, 5.212, 22.3], [3.954, 8.708, 23.688], [1.649, 7.286, 15.493], [2.666, 6.079, 16.776], [9.202, 5.216, 23.68], [8.944, 8.454, 20.235], [6.536, 10.462, 22.58], [1.393, 3.623, 20.479], [5.152, 3.752, 16.809], [7.141, 3.964, 18.149], [2.698, 1.721, 22.103], [5.422, 8.71, 22.297], [5.71, 8.903, 17.471], [7.911, 6.967, 24.059], [9.154, 10.068, 16.826], [1.292, 6.967, 22.588], [6.54, 6.962, 22.585], [3.957, 5.209, 23.693], [8.968, 3.41, 17.222], [3.954, 9.916, 19.209], [0.985, 1.883, 18.592], [7.14, 9.443, 15.186], [7.743, 8.459, 16.776], [2.838, 1.597, 15.541], [3.45, 2.174, 18.127], [5.371, 0.968, 15.247], [5.407, 5.185, 19.203], [6.058, 1.543, 18.667], [9.737, 0.426, 15.027], [4.352, 3.145, 14.741], [0.724, 6.535, 17.704], [4.668, 6.319, 16.62], [4.029, 8.636, 15.187], [1.413, 10.144, 17.218], [2.635, 8.089, 17.746], [1.368, 3.811, 11.7], [5.24, 3.184, 18.717], [5.768, 3.258, 13.009], [6.832, 6.964, 15.551], [5.156, 7.273, 14.622], [7.993, 1.332, 15.042], [4.06, 3.34, 20.286], [5.574, 8.022, 12.918], [6.445, 5.369, 16.82], [10.48, 1.934, 15.913], [2.631, 5.064, 18.572], [3.834, 10.191, 16.783], [10.775, 9.418, 15.016], [0.679, 8.279, 16.694]]}, "run_times": ["melt and quench of 2 cells with the learned potential PET-MAD, 64 runs (171 atoms): 2,318 to 5,538 s each on 4 vCPUs (AMD EPYC, Intel Xeon).", "r²SCAN relaxation, 128 runs (171 atoms): 137 to 704 s each on 16 vCPUs (AMD EPYC, Intel Xeon).", "HSE06 single point, 4 runs (171 atoms): 494 to 1,164 s each on 16 vCPUs (AMD EPYC, Intel Xeon)."]}